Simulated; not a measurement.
{"formula": "C6H11N7O4", "space_group": "P-1", "property": "orbital make-up of the electronic states", "method": {"name": "r²SCAN+rVV10, with Löwdin's projections of the states", "program": "our DFT code", "known_error": "In our tests on 61 crystals, our DFT code and VASP agreed within 0.05 eV on a centre and 1 point on a share nine times in ten, but another choice of orbitals often changes a share by 10 to 60% of itself, and typically moves a centre by 0.1 eV, or by 0.3 for an early metal's d and 0.7 for a metal's p."}, "notes": ["Our DFT code projects the states on free atoms' orbitals, made orthogonal by Löwdin's method, and our own script averages over energy, so counts and shares are approximate.", "A shell's centre is the mean energy of the middle 80% of its filled states, over all its element's atoms, and its marks are the means around their 10% and 90% points. Its count includes its share of the bonds, so a formally empty shell has one too.", "Energies are from the valence-band top, and states are counted down to −12 eV. A shell may have gaps between its marks, so its centre is a mean and needn't be a level. Weight in a distant band can pull a mark far out, and the centre too.", "The shares of the highest filled and the lowest empty state are means over any states that are degenerate with them. Those within 0.3 eV can differ, since a flatter band nearby can outweigh that state.", "The rest of the states lies in shells that aren't named, such as most elements' outer s, or in no orbital, as between the atoms.", "The remaining notes are on the crystal's structure and ground state.", "In a crystal of molecules, the gap in r²SCAN+rVV10 was typically 35 to 45% narrower than by G₀W₀ in our tests."], "caution": "Some of these results are doubtful; see the notes after them.", "structure": {"cell": {"a": 6.569, "b": 7.827, "c": 10.397, "alpha": 70.99, "beta": 85.46, "gamma": 67.63}, "sites": [["C", "2i", 0.1264, 0.2418, 0.4558], ["C", "2i", 0.1908, 0.0765, 0.7047], ["C", "2i", 0.2254, 0.053, 0.4464], ["C", "2i", 0.2995, 0.8948, 0.5644], ["C", "2i", 0.3561, 0.3644, 0.9935], ["C", "2i", 0.3741, 0.7821, 0.3861], ["H", "2i", 0.0268, 0.9407, 0.8999], ["H", "2i", 0.0468, 0.3724, 0.608], ["H", "2i", 0.0965, 0.1536, 0.9796], ["H", "2i", 0.1072, 0.624, 0.9041], ["H", "2i", 0.2121, 0.4748, 0.8025], ["H", "2i", 0.2234, 0.0544, 0.2372], ["H", "2i", 0.2011, 0.4658, 0.1476], ["H", "2i", 0.3752, 0.8906, 0.9536], ["H", "2i", 0.4704, 0.2913, 0.1876], ["H", "2i", 0.4565, 0.5878, 0.589], ["H", "2i", 0.4452, 0.7732, 0.1299], ["O", "2i", 0.0523, 0.4002, 0.3608], ["O", "2i", 0.0614, 0.1411, 0.074], ["O", "2i", 0.1649, 0.0999, 0.8207], ["O", "2i", 0.4392, 0.6673, 0.3189], ["N", "2i", 0.1154, 0.2392, 0.591], ["N", "2i", 0.2024, 0.4905, 0.8957], ["N", "2i", 0.2747, 0.9799, 0.3372], ["N", "2i", 0.2871, 0.8976, 0.6923], ["N", "2i", 0.3429, 0.3828, 0.117], ["N", "2i", 0.3909, 0.7306, 0.5261], ["N", "2i", 0.4794, 0.7828, 0.0312]], "relaxed_in": "r²SCAN+rVV10", "starting_structure": "a measured one from the Crystallography Open Database"}, "values": {"filled_shells": {"C 2p": {"electrons_per_atom": 1.9, "centre_eV": -6.96, "lower_mark_eV": -10.0, "upper_mark_eV": -2.5}, "H 1s": {"electrons_per_atom": 0.4, "centre_eV": -8.67, "lower_mark_eV": -10.9, "upper_mark_eV": -6.7}, "O 2p": {"electrons_per_atom": 4.8, "centre_eV": -4.53, "lower_mark_eV": -8.6, "upper_mark_eV": -2.1}, "N 2p": {"electrons_per_atom": 3.7, "centre_eV": -6.03, "lower_mark_eV": -10.5, "upper_mark_eV": -2.0}}, "shares_within_0.3_eV_of_the_valence_band_top_percent": {"C 2p": 46, "O 2p": 28, "N 2p": 23, "the rest": 2}, "shares_within_0.3_eV_of_the_conduction_band_bottom_percent": {"C 2p": 58, "N 2p": 21, "O 2p": 14, "H 1s": 1, "the rest": 6}, "shares_of_the_highest_filled_state_percent": {"C 2p": 47, "O 2p": 28, "N 2p": 23, "the rest": 1}, "shares_of_the_lowest_empty_state_percent": {"C 2p": 58, "N 2p": 21, "O 2p": 14, "the rest": 7}}, "ground_state": {"method": "r²SCAN+rVV10", "program": "our DFT code", "energy_above_hull_meV_per_atom": 43, "magnetic_order": "none"}, "notes_on_the_results": {"notes": ["What a shell has below the lowest energy that is counted, as in the 2s bands of N, O and F, is left out, so its count can be short. That limit may run through a band here, so the marks and centres of C 2p, H 1s and N 2p may depend on it.", "The remaining notes are on the crystal's structure and ground state.", "Its volume ends 6% smaller than in the measured structure from which it began. The calculation leaves out thermal and zero-point expansion."]}, "run_times": {"this_property": ["Our DFT code, r²SCAN+rVV10 single point with density of states (56 atoms, 48 k-points, 432-point k-mesh for the density of states): 1.8 min on 16 vCPUs (AMD EPYC)."]}}